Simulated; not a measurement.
{"formula": "Na3Ni2FeO6", "space_group": "C2/m", "property": "effective masses", "method": {"name": "r²SCAN+U without spin–orbit coupling or phonons, as the bare bands' conductivity masses, averaged over each edge's carriers at 300 K", "program": "The DFT code and BoltzTraP2 26.3.1"}, "notes": ["A carrier's mass is the harmonic mean over directions.", "The distance to the next band is the least at one k-point, among the states within 0.1 eV of the edge.", "The moments are held in their order, which a real crystal may have lost at 300 K. Another order, even of nearly the same energy, can halve or double a heavy mass.", "These masses can depend strongly on the U, and with the same U two codes differed by a quarter in one of our tests. Real carriers in such a crystal may hop as small polarons, which are left out.", "The remaining notes are on the crystal's structure and ground state.", "In our tests on oxides, the gap in r²SCAN with a U missed measured ones by 0.5 eV on average, and was about as often too wide as too narrow.", "r²SCAN+U can choose the wrong magnetic order, or give one to a crystal that really has none."], "caution": "Some of these results are doubtful; see the notes after them.", "values": {"electron_mass_mₑ": 3.5, "electron_masses_by_direction_mₑ": {"along b": 1.8, "at 16° from the normal to the ab plane": 4.2, "at 16° from a": 11}, "electron_density_of_states_mass_mₑ": 3.6, "effective_density_of_conduction_states_at_300_K_per_cm3": 1.7e+20, "distance_to_the_next_conduction_band_of_its_spin_eV": 0.45, "hole_mass_mₑ": 7.7, "hole_masses_by_direction_mₑ": {"along b": 3.7, "at 10° from a": 10, "at 10° from the normal to the ab plane": 39}, "hole_density_of_states_mass_mₑ": 10, "effective_density_of_valence_states_at_300_K_per_cm3": 8.1e+20, "distance_to_the_next_valence_band_of_its_spin_eV": 0.04}, "structure": {"cell": {"a": 5.307, "b": 8.674, "c": 5.611, "beta": 110.15}, "sites": [["Na", "2a", 0, 0, 0], ["Na", "4g", 0, 0.3323, 0], ["Ni", "4h", 0, 0.1668, 0.5], ["Fe", "2d", 0, 0.5, 0.5], ["O", "4i", 0.2176, 0, 0.6927], ["O", "8j", 0.219, 0.3269, 0.7031]], "relaxed_in": "r²SCAN+U (U = 2.4 eV on Ni and 2.5 eV on Fe)", "starting_structure": "a calculated one from the Alexandria database"}, "ground_state": {"method": "r²SCAN+U", "program": "dft", "energy_above_hull_meV_per_atom": 11, "magnetic_order": "antiferromagnetic"}, "notes_on_the_results": {"notes": ["The gap of these bands, 0.69 eV, is well under HSE06's, 2.13, but HSE06 can overstate the gaps of such compounds, so either may be the nearer.", "The magnetic cell is twice as large as the crystal's primitive cell. That folds the bands, so the next band can be the same one, brought from another wavevector."], "on_the_method": {"known_error": "We have no test on magnets or on bands as narrow as its electrons' and holes', whose masses depend strongly on the functional and the U, and whose real carriers often hop as small polarons."}}, "run_times": {"this_property": ["r²SCAN+U single point with band energies, 5 runs (24 atoms, 180 k-points, spin-polarised): from 36 s (bands at 66 k-points) to 1.9 min (bands at 266 k-points) on 16 vCPUs, summing to 6.6 min.", "BoltzTraP2, band interpolation and Boltzmann transport (24 atoms, 12 bands, 594 irreducible k-points): 10 s on 4 vCPUs (AMD EPYC).", "Together these used 1.8 vCPU-hours."]}}